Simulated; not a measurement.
{"formula": "EuHgSnS4", "space_group": "Ama2", "property": "Mössbauer parameters", "of": {"nucleus": "151Eu"}, "method": {"name": "r²SCAN+rVV10", "program": "dft", "known_error": "In our tests its isomer shifts missed 26 measured ones by 1.3 mm/s on average, of a range of 14."}, "notes": ["The parameters are for atoms at rest. Velocities are for the γ ray of 21.54 keV. The coupling is eQVzz, for the ground level's tabulated quadrupole moment Q of +903 mb (Stone, IAEA, INDC(NDS)-0833, 2021).", "The isomer shift is against EuF₃, from the density at the nucleus by a straight line that is fitted to the measured shifts of 26 sites. It spreads the shifts of Eu(II) about half as widely again as they are measured. For Eu(III) it has held only in oxides and a fluoride. Beside Cl and Br, r²SCAN left that ion partly divalent, and its shift 4 mm/s too low. We haven't compared this nucleus's calculated couplings with measured ones.", "Spin–orbit coupling is left out, which can move the gradients at and beside Eu, Hg and Sn. In our tests it moved some heavy elements' by next to nothing, and Bi's in Bi₂Se₃ by over half.", "The gradients are those of the magnetic state, whose order, uneven filling of the orbitals or slight distortion can give a site a gradient or an asymmetry that the structure's symmetry forbids.", "The remaining notes are on the crystal's structure and ground state.", "r²SCAN can make the volume of a compound of divalent Eu 5% too small.", "r²SCAN puts europium's filled 4f states too high, so the real gap may be much wider than r²SCAN's.", "The ground state's band edges weren't searched for again with spin–orbit coupling, so its gap with that may be too wide. The ground state's two gaps alone don't show whether spin–orbit coupling has inverted the bands.", "With spin–orbit coupling a gap in r²SCAN+rVV10 is usually too narrow, unless the bands are inverted, so it needn't be nearer the real one than the gap without.", "r²SCAN+rVV10 can choose the wrong magnetic order, or give one to a crystal that really has none."], "structure": {"cell": {"a": 10.251, "b": 10.302, "c": 6.617}, "sites": [["Eu", "4a", 0, 0, 0], ["Hg", "4b", 0.25, 0.176, 0.4616], ["Sn", "4b", 0.25, 0.2886, 0.9905], ["S", "4b", 0.25, 0.0832, 0.8024], ["S", "4b", 0.25, 0.4468, 0.7313], ["S", "8c", 0.0678, 0.2663, 0.2198]], "relaxed_in": "r²SCAN+rVV10", "starting_structure": "a calculated one from the Open Quantum Materials Database"}, "values": {"sites": {"Eu": {"isomer_shift_mm_per_s": -12.3, "quadrupole_coupling_mm_per_s": -8.58, "Vzz_1e21_V_per_m2": -6.83, "asymmetry": 0.41, "Vzz_axis": "along a"}}}, "ground_state": {"method": "r²SCAN+rVV10", "program": "dft", "energy_above_hull_meV_per_atom": 62, "magnetic_order": "antiferromagnetic"}, "notes_on_the_results": {"notes": ["No hyperfine field is given, since in our tests at Eu and Gd its contact part was 3 to 8 times the whole measured field."]}, "run_times": {"this_property": ["r²SCAN+rVV10 single point with electric field gradients (28 atoms, 72 k-points, spin-polarised): 1.8 min on 16 vCPUs (AMD EPYC)."]}}